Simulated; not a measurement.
{"formula": "Rb3CoO2", "space_group": "Pnma", "property": "a calculation that gave no result", "of": {"calculation": "magnetocrystalline anisotropy", "settings": {"functional": "r2SCAN", "self-consistent": false}}, "method": {"name": "magnetocrystalline anisotropy, for the crystal as relaxed in r²SCAN", "program": "dft"}, "notes": ["The remaining notes are on the crystal's structure and ground state.", "r²SCAN can choose the wrong magnetic order, or give one to a crystal that really has none."], "caution": "The crystal's structure or ground state is in some doubt; see the notes after the results.", "structure": {"cell": {"a": 12.318, "b": 7.671, "c": 6.193}, "sites": [["Rb", "4c", 0.1022, 0.25, 0.2227], ["Rb", "8d", 0.1367, 0.0007, 0.6848], ["Co", "4c", 0.3808, 0.25, 0.6952], ["O", "4c", 0.2851, 0.25, 0.4862], ["O", "4c", 0.4703, 0.25, 0.9139]], "relaxed_in": "r²SCAN", "starting_structure": "a measured one from the Crystallography Open Database"}, "ground_state": {"method": "r²SCAN", "program": "dft", "energy_above_hull_meV_per_atom": 0, "magnetic_order": "antiferromagnetic"}, "notes_on_the_results": {"notes": ["The anisotropy is not settled, since the spins' response to spin–orbit coupling comes out unstable. An unstable response may be the method's fault, or the calculated collinear order may be no minimum.", "The remaining notes are on the crystal's structure and ground state.", "Without a U, the gap in r²SCAN of a compound with moments on an open d shell can be several times too narrow."]}, "run_times": {"this_calculation": ["r²SCAN single point with force-theorem magnetic anisotropy, stopped by an error, 3 runs (24 atoms, 18 k-points, spin-polarised): 2.2 to 4.8 min each on 16 vCPUs (AMD EPYC), summing to 10 min."]}}